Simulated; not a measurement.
{"formula": "Ni2RhTe3", "space_group": "P2_1/m", "property": "magnetic ground state among collinear orders", "method": {"name": "r²SCAN+rVV10", "program": "dft", "known_error": "On metals of V to Ni other than oxides and halides in our tests, it told rightly whether a magnet has a net moment or is an antiferromagnet in 82 of 96, made strong magnets' net moments 14% too large on average, and gave moments to 13 of 22 that have no magnetic order. Its competing phases and elements may have used any of our builds. Put on one zero, their energies agreed within 0.13 meV per atom in nine of ten, but about one magnetic run in fifty ended in another state."}, "notes": ["The moments are spins alone, and a site's is that within a sphere whose radius is about 0.4 of its atom's shortest bond.", "A label such as Ni1 counts that element's sites, in the structure's order.", "The values with spin–orbit coupling rest on a further run, with no atom moved and the spins started along c. All the others leave it out.", "Plain r²SCAN's moments in the antiferromagnetic metals that we tested were about right where the measured ones are large, but 1 to 2 μB too high where those are about 2 μB or less. Plain r²SCAN also gives moments, small or large, to many metals that have no magnetic order."], "caution": "Some of these results are doubtful; see the notes after them.", "structure": {"cell": {"a": 7.306, "b": 3.646, "c": 9.925, "beta": 105.8}, "sites": [["Ni", "2e", 0.0446, 0.25, 0.4258], ["Ni", "2e", 0.5912, 0.25, 0.0878], ["Rh", "2e", 0.2282, 0.25, 0.7048], ["Te", "2e", 0.5927, 0.25, 0.8353], ["Te", "2e", 0.7188, 0.25, 0.4859], ["Te", "2e", 0.9446, 0.25, 0.1709]], "relaxed_in": "r²SCAN+rVV10", "starting_structure": "a calculated one from the Alexandria database"}, "values": {"magnetic_order": "antiferromagnetic", "kind_of_order_is_decided_in_this_method": true, "net_moment_μB_per_formula_unit": 0.0, "site_moments_μB": {"Ni1": [0.07, -0.07], "Ni2": [0.49, -0.49], "Rh": [0.16, -0.16], "Te1": [0.04, -0.04]}, "with_spin_orbit": {"sizes_of_spin_moments_μB": {"Ni": {"from": 0.06, "to": 0.47}, "Rh": 0.16}}, "without_it_on_the_same_k_points": {"sizes_of_spin_moments_μB": {"Ni": {"from": 0.06, "to": 0.47}, "Rh": 0.16}}, "list_of_orders": [{"order": "the ground state's order (spins opposed in none of the Ni2–Ni2 pairs at 2.62 Å, all at 6.91 Å, none at 7.29 Å, all at 7.31 Å and none at 8.83 Å)", "energy_meV_per_magnetic_atom": -4.6}, {"order": "parallel spins", "energy_meV_per_magnetic_atom": 0}, {"order": "spins opposed in none of the Ni2–Ni2 pairs at 2.62 Å, none at 6.91 Å, none at 7.29 Å, none at 7.31 Å and all at 8.83 Å", "energy_meV_per_magnetic_atom": 2.4}, {"order": "spins opposed in none of the Ni2–Ni2 pairs at 2.62 Å, all at 6.91 Å, none at 7.29 Å, all at 7.31 Å and all at 8.83 Å", "energy_meV_per_magnetic_atom": 3.6}]}, "ground_state": {"method": "r²SCAN+rVV10", "program": "dft", "energy_above_hull_meV_per_atom": 75}, "notes_on_the_results": {"notes": ["By their coarse meshes of k-points, the list's energies can be several meV off.", "Spins are parallel out to 5.78 Å, and opposed in all of the Ni2–Ni2 pairs at 6.91 Å and in half at 7.30 Å. The spins form (102) layers 1.6 to 1.9 Å apart, two up and two down.", "This is the lowest state found from 13 collinear starts. The list's distances and energies, per magnetic atom, are from rougher runs with fewer k-points, on the structure relaxed from parallel spins. With the two compared states relaxed and with the full k-points, this state lies 4.8 meV per magnetic atom below parallel spins. The list leaves out further states, from +20 up. The atoms that count as magnetic here are half of the Ni."]}}